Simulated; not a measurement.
{"formula": "LaRh3Pd2", "space_group": "P6/mmm", "property": "band gap", "method": {"name": "HSE06, without phonons or spin–orbit coupling", "program": "dft", "known_error": "In our tests HSE06 closed several narrow gaps, of up to 0.3 eV, and an optical one of 0.75 eV. A zero can also be false where the real crystal has a lower symmetry."}, "caution": "The crystal's structure or ground state is in some doubt; see the notes after the results.", "values": {"band_gap_eV": 0.0}, "structure": {"cell": {"a": 5.3, "c": 4.362}, "sites": [["La", "1a", 0, 0, 0], ["Rh", "3g", 0.5, 0, 0.5], ["Pd", "2c", "1/3", "2/3", 0]], "relaxed_in": "r²SCAN", "starting_structure": "a calculated one from the Alexandria database"}, "ground_state": {"method": "r²SCAN", "program": "dft", "energy_above_hull_meV_per_atom": 62, "band_gap_eV": 0.0, "magnetic_order": "antiferromagnetic", "kind_of_order_is_decided_in_this_method": false}, "notes_on_the_results": {"notes": ["The remaining notes are on the crystal's structure and ground state.", "The magnetic order is undecided, since the lowest states are too close to rank with confidence. Only some starts reach its moments, and DFT often gives such a metal moments that the real one lacks, so this one's may not be real."]}, "run_times": {"this_property": ["HSE06 single point with band energies (12 atoms, 75 k-points, bands at 11 k-points, spin-polarised): 95 s on 16 vCPUs (AMD EPYC)."]}}